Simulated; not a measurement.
{"formula": "PuVO5", "space_group": "C2/c", "property": "Bader charges", "method": {"name": "r²SCAN+U (U = 1 eV on Pu and 1 eV on V), with Bader's analysis of the density", "program": "our DFT code", "known_error": "In our tests on over 100 crystals, our DFT code's and VASP's mean charges of an element differed by 0.01 e in the median, and by about 0.3 e at most, in perchlorates, where our DFT code's match a calculation with all the electrons."}, "notes": ["A Bader charge is not an oxidation state: in a salt it's usually smaller, and in an alloy it also counts how the atoms share the space.", "Our own script averages the atoms' charges, and gives any maximum of the density on a bond between two like atoms of a non-metal or metalloid to those atoms.", "The values leave out spin–orbit coupling.", "The remaining notes are on the crystal's structure and ground state.", "r²SCAN+U can choose the wrong magnetic order, or give one to a crystal that really has none."], "caution": "The crystal's structure or ground state is in some doubt; see the notes after the results.", "structure": {"cell": {"a": 8.202, "b": 7.935, "c": 7.889, "beta": 119.58}, "sites": [["Pu", "4a", 0, 0, 0], ["V", "4e", 0, 0.3889, 0.25], ["O", "4e", 0, 0.9273, 0.25], ["O", "8f", -0.0148, 0.2632, 0.067], ["O", "8f", 0.1971, 0.5108, 0.3402]], "relaxed_in": "r²SCAN+U (U = 1 eV on Pu and 1 eV on V)", "starting_structure": "a calculated one from the Alexandria database"}, "values": {"mean_charges_e": {"Pu": 2.75, "V": 2.31, "O": -1.01}, "mean_basin_volumes_Å3": {"Pu": 15.0, "V": 7.7, "O": 17.7}}, "ground_state": {"method": "r²SCAN+U", "program": "our DFT code", "energy_above_hull_meV_per_atom": 74, "magnetic_order": "ferromagnetic"}, "notes_on_the_results": {"notes": ["The remaining notes are on the crystal's structure and ground state.", "The ground state's moments on plutonium are the spins alone, without the orbital moments that spin–orbit coupling brings. The real moments on plutonium, and their order, may be quite different, or they may vanish."]}, "run_times": {"this_property": ["Our DFT code, r²SCAN+U single point with Bader charges (14 atoms, 384 k-points, spin-polarised): 92 s on 16 vCPUs (Intel Xeon)."]}}